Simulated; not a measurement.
{"formula": "LiCaInN2", "space_group": "P2_1/c", "property": "spin–orbit splittings at the band edges", "method": {"name": "r²SCAN with spin–orbit coupling", "program": "dft", "known_error": "In our tests on 11 semiconductors with no atom heavier than tellurium, r²SCAN's split-off energies were typically 5% under the measured ones (in Carrier and Wei, arXiv:cond-mat/0403409), while its gaps are usually too narrow, and its spin splittings have had only one test against measurement (Sakano et al., arXiv:1205.3005)."}, "notes": ["The bands, and so the gap, were made self-consistent with spin–orbit coupling, with no atom moved.", "The crystal has an inversion, which with time reversal keeps every level twofold, so no band's spins are split.", "The remaining notes are on the crystal's structure and ground state.", "The gap in r²SCAN is typically 20 to 30% too narrow, by our tests."], "values": {"r²SCAN_gap_without_the_coupling_eV": 1.44, "r²SCAN_gap_with_the_coupling_eV": 1.44, "valence_top_at": "Γ", "conduction_bottom_at": "Γ", "valence_spin_splitting_meV": 0, "valence_spin_splitting_coefficient_α_eV_Å": 0, "conduction_spin_splitting_meV": 0, "conduction_spin_splitting_coefficient_α_eV_Å": 0}, "structure": {"cell": {"a": 6.116, "b": 7.158, "c": 6.159, "beta": 90.2}, "sites": [["Li", "4e", 0.1632, 0.1027, 0.414], ["Ca", "4e", 0.4756, 0.1298, 0.748], ["In", "4e", 0.1249, 0.6459, 0.4087], ["N", "4e", 0.2366, 0.1201, 0.0783], ["N", "4e", 0.2678, 0.6242, 0.0844]], "relaxed_in": "r²SCAN", "starting_structure": "a calculated one from the Open Quantum Materials Database"}, "ground_state": {"method": "r²SCAN", "program": "dft", "energy_above_hull_meV_per_atom": 1, "magnetic_order": "none"}, "notes_on_the_results": {"notes": ["Without the coupling, the valence edge at Γ has three levels within 84 meV. With it, the second pair of levels there lies 50 meV lower than the first, and the third 85 meV lower. The closest fit to one threefold level has a split-off energy of 10 meV. That doesn't count as a value, since unrelated levels can fit so small an energy by chance.", "Without the coupling, the conduction edge isn't a threefold level that lies clear of the other bands, so it gets no split-off energy."]}, "run_times": {"this_property": ["r²SCAN+SOC single point with band energies (20 atoms, 36 k-points, with a search for the band edges over many further k-points): 37 s on 16 vCPUs (Intel Xeon)."]}}